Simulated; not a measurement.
{"formula": "Y6Ge3S14", "space_group": "P3", "property": "elastic stiffness", "method": {"name": "r²SCAN, from the stresses under strains of about 1% with the atoms relaxed, at 0 K", "program": "dft", "known_error": "In our tests of r²SCAN on semiconductors and insulators without moments, the bulk modulus was typically 6% from the measured one (167 crystals), and the shear modulus 4%, mostly too high (57)."}, "notes": ["The constants are the independent ones, in Voigt's notation, with x along a and y in the plane of a and b.", "The first three moduli are a polycrystal's, as Hill's means of Reuss's and Voigt's bounds, and they give the sound speeds and the Debye temperature. The hydrostatic bulk modulus is a single crystal's, in the limit of zero pressure. The minimum conductivity is Cahill's estimate of what vibrations alone would carry in the same solid fully disordered, at high temperature, and isn't the crystal's.", "An elastically stable crystal can still have unstable vibrations.", "The remaining notes are on the crystal's structure and ground state.", "The gap in r²SCAN is typically 20 to 30% too narrow, by our tests."], "caution": "Some of these results are doubtful; see the notes after them.", "structure": {"cell": {"a": 9.822, "c": 5.906}, "sites": [["Y", "3d", 0.0256, 0.4714, 0], ["Y", "3d", 0.3034, 0.193, 0.5149], ["Ge", "1a", 0, 0, 0.0908], ["Ge", "1b", "1/3", "2/3", 0.5789], ["Ge", "1c", "2/3", "1/3", 0.2234], ["S", "1a", 0, 0, 0.7177], ["S", "1b", "1/3", "2/3", 0.2072], ["S", "3d", 0.0896, 0.2351, 0.2494], ["S", "3d", 0.1889, 0.7569, 0.7404], ["S", "3d", 0.4047, 0.2293, 0.9513], ["S", "3d", 0.515, 0.0786, 0.4466]], "relaxed_in": "r²SCAN", "starting_structure": "a calculated one from the Alexandria database"}, "values": {"bulk_modulus_GPa": 60.5, "shear_modulus_GPa": 26.7, "young_modulus_GPa": 69.8, "poisson_ratio": 0.31, "elastically_stable": true, "elastic_constants_GPa": {"C11": 114, "C12": 41.1, "C13": 55.1, "C33": 55.7, "C44": 43.5, "C14": 1.5, "C15": -0.1}, "density_g_per_cm3": 4.04, "hydrostatic_bulk_modulus_GPa": 55.7, "bulk_modulus_bounds_GPa": [55.7, 65.2], "shear_modulus_bounds_GPa": [19.8, 33.6], "universal_anisotropy_index": 3.6, "bulk_over_shear_modulus": 2.26, "young_moduli_along_x_y_z_GPa": [56.7, 56.7, 16.6], "linear_compressibilities_along_x_y_z_per_TPa": [0.23, 0.23, 17.5], "longitudinal_sound_speed_km_per_s": 4.88, "transverse_sound_speed_km_per_s": 2.57, "mean_sound_speed_km_per_s": 2.88, "debye_temperature_K": 308, "minimum_lattice_thermal_conductivity_W_per_m_K": 0.72}, "ground_state": {"method": "r²SCAN", "program": "dft", "energy_above_hull_meV_per_atom": 27, "magnetic_order": "none"}, "notes_on_the_results": {"notes": ["The crystal is so anisotropic that its polycrystal's shear modulus, and what follows from that, is only a rough guide."]}, "run_times": {"this_property": ["r²SCAN relaxation in a fixed cell for the elastic constants, 5 runs (23 atoms, 36 k-points): from 32 s (4 steps) to 1.7 min (6 steps) on 16 vCPUs (Intel Xeon), summing to 6.2 min."]}}